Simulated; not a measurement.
{"formula": "MoICl3", "space_group": "Cc", "property": "relaxed structure and formation energy", "method": {"name": "r²SCAN+U+rVV10 (U = 2.7 eV on Mo)", "program": "dft", "known_error": "On oxides and halides with a U in our tests, it missed measured formation enthalpies by 0.03 eV per atom and volumes by 2% on average. Its competing phases and elements may have used any of our builds. Put on one zero, their energies agreed within 0.13 meV per atom in nine of ten, but about one magnetic run in fifty ended in another state."}, "notes": ["A learned potential took the relaxation's first steps, and DFT finished it. No distortion of lower symmetry was looked for, except any that an order of spins or orbitals brings, so the crystal may be unstable against one.", "The values with spin–orbit coupling rest on a further run, with no atom moved and the spins started along c. All the others leave it out.", "The hull is built from a list of measured and predicted phases of these elements, in the same method. Most of those were relaxed by a learned potential and then loosely by DFT, which in a few left the potential's cell as it was.", "The energies of the metals with a U, and of O₂, F₂ and Cl₂, each have a shift that is fitted to measured formation enthalpies.", "A label such as Cl1 counts that element's sites, in the structure's order.", "The formation energy is relative to Mo's fitted energy, solid I₂ and Cl₂'s fitted energy.", "Our list of phases has no other structure of this formula, so none was compared.", "r²SCAN+U+rVV10 can choose the wrong magnetic order, or give one to a crystal that really has none."], "caution": "Some of these results are doubtful; see the notes after them.", "structure": {"cell": {"a": 7.277, "b": 14.978, "c": 6.183, "beta": 126.46}, "sites": [["Mo", "4a", 0, 0.0679, 0], ["I", "4a", 0.2349, 0.3062, 0.5073], ["Cl", "4a", 0.2354, 0.0528, 0.4963], ["Cl", "4a", 0.2494, 0.1778, 0.0417], ["Cl", "4a", 0.268, 0.4438, 0.0078]], "relaxed_in": "r²SCAN+U+rVV10 (U = 2.7 eV on Mo)", "before_relaxation": {"source": "a calculated one from the Alexandria database", "space_group": "Cc", "cell": {"a": 7.841, "b": 16.296, "c": 6.257, "beta": 122.72}, "sites": [["Mo", "4a", 0, 0.0655, 0], ["I", "4a", 0.2461, 0.3244, 0.4767], ["Cl", "4a", 0.1969, 0.052, 0.4631], ["Cl", "4a", 0.2321, 0.1555, 0.0217], ["Cl", "4a", 0.3037, 0.4501, 0.0371]]}}, "values": {"formation_energy_eV_per_atom": -0.875, "energy_above_hull_meV_per_atom": 172, "band_gap_eV": 0.0, "states_at_fermi_level_per_eV_per_atom": 0.13, "unenhanced_sommerfeld_coefficient_mJ_per_K2_per_mol_of_atoms": 0.3, "density_g_per_cm3": 4.03, "volume_Å3_per_atom": 27.1, "magnetic_order": "ferromagnetic", "kind_of_order_is_decided_in_this_method": true, "net_moment_μB_per_formula_unit": 2.0, "formation_energy_with_spin_orbit_eV_per_atom": -0.878, "band_gap_with_spin_orbit_eV": 0.0, "states_at_fermi_level_with_spin_orbit_per_eV_per_atom": 0.15, "dimensions_of_bonding": 1, "is_polar": true, "nearest_neighbours_Å": {"Mo–Cl": 2.35, "Mo–I": 2.72}, "neighbours": {"Mo": "5 Cl at 2.35 to 2.53 Å and 1 I at 2.72 Å [MoCl₅I octahedron, angles 84 to 96°]", "I": "1 Mo at 2.72 Å", "Cl1": "2 Mo at 2.48 and 2.50 Å (96° apart)", "Cl2": "1 Mo at 2.35 Å", "Cl3": "2 Mo at 2.46 and 2.53 Å (96° apart)"}, "shortest_distances_of_other_pairs_Å": {"Mo–Mo": 3.7}, "lowest_mixture_of_other_formulas": [{"formula": "MoCl3", "space_group": "C2/m", "share_of_atoms": 0.8, "formation_energy_eV_per_atom": -1.308, "structure_is_from": "the Materials Project"}, {"formula": "I2", "share_of_atoms": 0.2}], "energy_above_that_mixture_meV_per_atom": 172}, "notes_on_the_results": {"notes": ["The states at the Fermi level are averaged over about 0.1 eV. Its bands overlap so little that this average may be what gives it most of them, so they and the Sommerfeld coefficient are only rough.", "Through its 1 I and 5 Cl, Mo shares edges with 2 Mo.", "The strongest bonds, judged by their lengths, form chains, and the shortest contact between those is I–I at 3.50 Å.", "Occupations of the d shells' natural orbitals, out of 1 for each spin, with U = 2.7 eV on Mo: Mo, majority 0.98, 0.95, 0.89, 0.43, 0.37 and minority 0.33, 0.30, 0.12 × 2, 0.10.", "The electrons with a U may settle in several states, and this is the lowest that a search found in this cell.", "It has no gap, as the valence and conduction bands overlap, by at least 0.15 eV.", "A U works against bonds between atoms of Mo or W, and favours moments in their place. In our tests the U stretched the Mo–Mo pairs of four halides 0.6 to 0.7 Å beyond their measured lengths, which r²SCAN alone missed by 0.2 to 0.3. It stretched two other crystals' by 0.2, and left several as they were. In this crystal, atoms of Mo or W have moments, and their polyhedra share edges or faces. Not all such neighbours really bond. But if these do, their moments, their couplings and the gap may be false, and a form with shorter bonds may be more stable.", "With spin–orbit coupling it has no gap, as the valence and conduction bands, of both spins together, overlap by at least 0.10 eV. Without it there is none, as they overlap by at least 0.15 eV. The two overlaps come from different k-points, so a change in them needn't all be the coupling's.", "The crystal comes out as a metal with its U, which suits insulators: a U favours moments, and an order of charges or orbitals that would open a gap can be missed."]}, "run_times": {"relaxation_and_ground_state": ["The learned potential PET-MAD, first guess at the structure, which DFT may not use (10 atoms): 13 s on 4 vCPUs (AMD EPYC).", "r²SCAN+U+rVV10 single point, 13 runs (10 atoms): from 21 s (3×3×3 k-mesh, spin-polarised, light settings) to 51 s (40 k-points, spin-polarised) on 4 vCPUs (Intel Xeon), summing to 6.9 min.", "r²SCAN+U+rVV10 single point, 19 runs (spin-polarised, light settings): from 12 s (10 atoms, 80 k-points) to 70 s (40 atoms, 40 k-points) on 16 vCPUs, summing to 8.4 min.", "r²SCAN+U+rVV10 search for the lowest filling of the orbitals, 2 runs (10 atoms, 12 k-points, spin-polarised, light settings): 36 s to 2.4 min each on 4 vCPUs (Intel Xeon).", "r²SCAN+U+rVV10 relaxation, 5 runs (spin-polarised): from 43 s (10 atoms, 63 k-points, 12 steps) to 2.2 min (20 atoms, 192 k-points, 2 steps) on 16 vCPUs (Intel Xeon), summing to 6.5 min.", "r²SCAN+U+rVV10 single point with band energies, 4 runs (10 atoms, 384 k-points, spin-polarised): from 43 s (bands at 30 k-points) to 94 s (bands at 283 k-points) on 16 vCPUs (Intel Xeon), summing to 4.1 min.", "r²SCAN+U+rVV10 single point with density of states (10 atoms, 75 k-points, 600-point k-mesh for the density of states, spin-polarised): 40 s on 16 vCPUs (Intel Xeon).", "r²SCAN+U+rVV10+SOC single point with density of states (10 atoms, 75 k-points, 600-point k-mesh for the density of states): 99 s on 16 vCPUs (Intel Xeon).", "r²SCAN+U+rVV10+SOC single point with band energies (10 atoms, 75 k-points, bands at 18 k-points): 48 s on 16 vCPUs (Intel Xeon).", "Together these used 6.6 vCPU-hours."]}}